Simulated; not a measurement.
{"formula": "CsMn2P2", "space_group": "I4/mmm", "property": "phonon-limited electrical resistivity", "method": {"name": "An attempt at harmonic phonons and their coupling to each spin's electrons by linear response in PBEsol, without spin–orbit coupling, and then at the Boltzmann equation with the spins held as they came out, whose result our own script scales to the converged plasma energies", "program": "dft"}, "notes": ["Magnons and disorder of the spins are left out. They add to the resistivity and mix the two spins' currents, the more so the nearer the ordering temperature is, which isn't calculated here.", "These numbers are for spins that are held in order, which can itself make directions differ. If the real crystal orders only below 300 K, or not at all, then at 300 K its current isn't polarised, and any disordered moments may scatter more than the phonons do.", "It's in PBEsol since we don't run r²SCAN's linear response on magnets.", "The remaining notes are on the crystal's structure and ground state.", "r²SCAN can give a metal moments that are too large, or that the real one lacks, and can choose the wrong order.", "r²SCAN's large moments on Mn made several metals' volumes over 5% too large in our tests."], "caution": "Some of these results are doubtful; see the notes after them.", "values": {"resistivity_300K_microohm_cm": null}, "structure": {"cell": {"a": 4.178, "c": 13.954}, "sites": [["Cs", "2a", 0, 0, 0], ["Mn", "4d", 0, 0.5, 0.25], ["P", "4e", 0, 0, 0.3319]], "relaxed_in": "r²SCAN", "starting_structure": "a measured one from the Crystallography Open Database"}, "ground_state": {"method": "r²SCAN", "program": "dft", "energy_above_hull_meV_per_atom": 0, "magnetic_order": "antiferromagnetic"}, "notes_on_the_results": {"notes": ["No value is given. PBEsol loses or turns 42% of its moments, so the response would be of another state than the ground state's. Either state may be the real one.", "The run's numbers follow all the same. They may be far off.", "The DFT code relaxed the crystal again in PBEsol, starting from the ground state's magnetic order, where its volume is 14.5% smaller and its cell's proportions change by 15%. The moments within its atoms' spheres are 42% below the ground state's. Linear response gave its harmonic phonons and their coupling to each spin's electrons, on a mesh that stands for a supercell 11 Å wide.", "With the spins held as they came out, the Boltzmann equation gives a perfect crystal 154 μΩ cm from phonons at 300 K, as the inverse of its mean conductivity. It is 103 in the plane of a and b, and 34171 along c. The mean free path, weighted by the current, is 1.75 nm. That is so short that a real crystal's resistivity would begin to saturate.", "Carriers, in PBEsol: those of each spin have a plasma energy of 1.71 eV and 0.30 states per eV per atom, with λ = 1.02 and λ_tr = 0.99. λ_tr counts each collision by how much it turns the current.", "The two spins conduct alike along every direction, so the current isn't polarised.", "By Drude's formula, the resistivity is scaled from the plasma energies on the Fermi surface's mesh to the converged ones. On half as many points along each axis of that mesh, it differs by up to 22%. For any spin that carries much of the current, the full mesh's density of states is within 3% of the converged one. The phonons' own mesh wasn't refined. The phonons were calculated directly at none of the wavevectors that would double the magnetic cell, so an instability there could be missed."], "on_the_method": {"known_error": "It leaves out magnons and disorder of the spins, and in our tests it gave 0.24 to 0.79 times the measured resistivities of seven magnets that are ordered at 300 K, and Fe's current a polarisation of 21%, against 77% measured in a film (arXiv:2412.20531). Those runs had passed the checks that this one failed."}}, "run_times": {"this_property": ["PBEsol single point, 2 runs (10 atoms, spin-polarised): 7 s (36 k-points) and 16 s (486 k-points) on 4 vCPUs (Intel Xeon).", "PBEsol relaxation, 2 runs (10 atoms, spin-polarised): 9 s (196 k-points, 4 steps) and 11 s (243 k-points, 10 steps) on 16 vCPUs.", "PBEsol DFPT electron–phonon coupling with its ground state and Boltzmann resistivity (10 atoms, 243 k-points, 9-point q-mesh, 4,608-point fine k- and q-mesh, spin-polarised): 12 min on 60 vCPUs (Intel Xeon).", "Together these used 12 vCPU-hours."]}}